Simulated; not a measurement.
{"formula": "Sc4Rh2Au", "space_group": "R-3m", "property": "Mössbauer parameters", "of": {"nucleus": "197Au"}, "method": {"name": "r²SCAN", "program": "dft", "known_error": "Those of linear gold(I) were 11 to 38% too small, and those of square-planar gold(III) up to 1.9 mm/s off, most of all where the measured one is near zero."}, "notes": ["Spin–orbit coupling is left out, which can move the gradients at and beside Au. In our tests it moved some heavy elements' by next to nothing, and Bi's in Bi₂Se₃ by over half.", "The line was fitted to shifts from −1.47 to +2.45 mm/s, so one outside that range may be further off."], "structure": {"cell": {"a": 4.583, "c": 22.228}, "sites": [["Sc", "6c", 0, 0, 0.1296], ["Sc", "6c", 0, 0, 0.3814], ["Rh", "6c", 0, 0, 0.2523], ["Au", "3a", 0, 0, 0]], "relaxed_in": "r²SCAN", "starting_structure": "a calculated one from the Alexandria database"}, "values": {"sites": {"Au": {"isomer_shift_mm_per_s": null, "quadrupole_splitting_mm_per_s": -0.15, "Vzz_1e21_V_per_m2": -1.4, "asymmetry": 0, "Vzz_axis": "along c (towards a neighbouring Sc)"}}}, "ground_state": {"method": "r²SCAN", "program": "dft", "energy_above_hull_meV_per_atom": 99, "magnetic_order": "none"}, "notes_on_the_results": {"notes": ["The parameters are for atoms at rest. Velocities are for the γ ray of 77.3 keV. The splitting has the sign of eQVzz, for the ground level's tabulated quadrupole moment Q of +547 mb (Stone, IAEA, INDC(NDS)-0833, 2021).", "At Au the isomer shift comes out as +5.53 mm/s.", "By Löwdin's projections in the DFT code, Au's d orbitals hold 9.54 electrons, and dxy + dx²−y² − (dxz + dyz)/2 − dz² is 0.00, with z along the axis of Vzz. These counts move charge from anions to cations, so they compare only between sites with like neighbours, and to about 0.03 electron. A positive imbalance makes Vzz more positive, but uneven p orbitals, which aren't counted, often outweigh it.", "The isomer shift is against a source in Pt, from the density at the nucleus by a straight line that is fitted to the measured shifts of 12 sites. It misses those by nearly a fifth of their range, so the shift isn't given as a value."]}, "run_times": {"this_property": ["r²SCAN single point with electric field gradients (7 atoms, 2,916 k-points): 55 s on 4 vCPUs (Intel Xeon).", "r²SCAN single point with electric field gradients on a coarser k-mesh as a check (7 atoms, 1,372 k-points): 46 s on 4 vCPUs (Intel Xeon).", "r²SCAN single point (7 atoms, 864 k-points): 31 s on 4 vCPUs (Intel Xeon).", "Together these used 8.8 vCPU-minutes."]}}